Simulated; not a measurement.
{"formula": "AgScP2S6", "space_group": "P-31c", "property": "phonon spectrum", "method": {"name": "harmonic phonons by finite displacements in r²SCAN+rVV10", "program": "The DFT code for the forces and phonopy 4.13 for the interpolation, with our own scripts for the force constants and sums", "known_error": "In our tests of r²SCAN on insulators without moments, the highest optical frequency at Γ, without any longitudinal shift, was typically 1.3% from the measured one (91 crystals) and the entropy at 298 K 1.2% (62), with nine in ten within about 6 and 4%, but one soft polar mode was 30% too low."}, "notes": ["The force constants are from frozen waves at 4 distinct wavevectors, on a superlattice that is at least 12 Å across.", "The LO–TO splitting is from Born charges and ε∞ found by perturbation theory with r²SCAN.", "The optical frequencies at Γ are without the shift of the longitudinal modes.", "The sums over the modes are given whether or not the crystal survives to each temperature, and leave out anharmonicity and thermal expansion.", "An instability between the calculated wavevectors could be missed, as could a weak one to a uniform strain.", "The Debye temperature is that of a Debye spectrum with the same mean frequency, and can lie far from the usual one, which rests on the sound waves.", "The dispersion's lines are in the reciprocal axes of the conventional cell, and run from Γ up to the wave that doubles the primitive cell. A point with * is interpolated, which is least sure for the lowest branches, and can make a real mode imaginary. At ζ = 0 the longitudinal modes have their shift for that direction.", "The remaining notes are on the crystal's structure and ground state.", "r²SCAN+rVV10 puts Cu's and Ag's filled d levels too high, so such a compound's gap is typically 0.6 to 1.1 eV too narrow, and can close."], "caution": "Some of these results are doubtful; see the notes after them.", "values": {"has_imaginary_modes": false, "highest_frequency_cm-1": 603, "optical_frequencies_at_gamma_cm-1": [27, 27, 28, 31, 49, 49, 54, 54, 62, 120, 120, 122, 122, 132, 137, 177, 178, 179, 179, 183, 183, 186, 186, 190, 190, 199, 201, 230, 230, 232, 232, 248, 256, 258, 258, 262, 262, 285, 285, 288, 288, 354, 363, 382, 383, 446, 449, 560, 560, 561, 561, 566, 566, 566, 566, 566, 567], "highest_longitudinal_frequency_at_gamma_cm-1": 599, "frequencies_at_zone_boundary_cm-1": {"A": [20, 20, 20, 20, 26, 26, 45, 45, 51, 51, 51, 51, 121, 121, 121, 121, 135, 135, 177, 177, 181, 181, 181, 181, 188, 188, 188, 188, 200, 200, 231, 231, 231, 231, 252, 252, 260, 260, 260, 260, 287, 287, 287, 287, 363, 363, 383, 383, 449, 449, 561, 561, 561, 561, 566, 566, 566, 566, 567, 567], "M": [26, 27, 39, 40, 44, 44, 71, 73, 77, 79, 105, 112, 120, 120, 141, 142, 144, 150, 154, 157, 158, 158, 175, 175, 186, 186, 196, 200, 203, 206, 227, 228, 228, 229, 248, 249, 272, 272, 273, 274, 292, 294, 297, 297, 318, 320, 378, 378, 447, 448, 563, 566, 566, 568, 571, 574, 576, 577, 595, 603], "L": [27, 27, 40, 40, 44, 44, 73, 73, 76, 76, 107, 107, 121, 121, 141, 141, 148, 148, 155, 155, 158, 158, 175, 175, 186, 186, 198, 198, 205, 205, 226, 226, 230, 230, 248, 248, 271, 271, 274, 274, 294, 294, 296, 296, 319, 319, 378, 378, 448, 448, 565, 565, 566, 566, 573, 573, 576, 576, 599, 599]}, "dispersion_cm-1": {"(ζ, 0, 0)": {"ζ = 0": [0, 0, 0, 27, 27, 28, 31, 49, 53, 54, 54, 62, 120, 120, 122, 122, 132, 137, 177, 178, 179, 180, 183, 183, 186, 186, 190, 199, 199, 201, 230, 230, 232, 237, 248, 256, 258, 262, 262, 262, 285, 288, 288, 311, 354, 363, 382, 383, 446, 449, 560, 560, 561, 562, 566, 566, 566, 567, 567, 599], "ζ = 1/4*": [18, 25, 34, 37, 44, 45, 48, 58, 65, 72, 90, 95, 120, 126, 130, 132, 137, 139, 157, 160, 166, 170, 181, 183, 186, 187, 195, 200, 202, 203, 228, 228, 231, 231, 249, 253, 264, 267, 268, 268, 288, 290, 294, 306, 338, 343, 379, 380, 446, 447, 562, 565, 566, 566, 567, 570, 570, 572, 583, 601], "ζ = 1/2": [26, 27, 39, 40, 44, 44, 71, 73, 77, 79, 105, 112, 120, 120, 141, 142, 144, 150, 154, 157, 158, 158, 175, 175, 186, 186, 196, 200, 203, 206, 227, 228, 228, 229, 248, 249, 272, 272, 273, 274, 292, 294, 297, 297, 318, 320, 378, 378, 447, 448, 563, 566, 566, 568, 571, 574, 576, 577, 595, 603]}, "(ζ, ζ, 0)": {"ζ = 0": [0, 0, 0, 27, 27, 28, 31, 49, 53, 54, 54, 62, 120, 120, 122, 122, 132, 137, 177, 178, 179, 180, 183, 183, 186, 186, 190, 199, 199, 201, 230, 230, 232, 237, 248, 256, 258, 262, 262, 262, 285, 288, 288, 311, 354, 363, 382, 383, 446, 449, 560, 560, 561, 562, 566, 566, 566, 567, 567, 599], "ζ = 1/3*": [29, 29, 41, 41, 42, 42, 82, 85, 95, 95, 105, 105, 116, 124, 124, 124, 148, 148, 153, 153, 166, 166, 172, 174, 181, 181, 196, 197, 199, 199, 226, 229, 232, 232, 256, 256, 270, 270, 277, 278, 294, 294, 295, 296, 311, 311, 377, 377, 449, 449, 565, 565, 566, 570, 570, 572, 586, 588, 588, 594], "ζ = 1/2": [26, 27, 39, 40, 44, 44, 71, 73, 77, 79, 105, 112, 120, 120, 141, 142, 144, 150, 154, 157, 158, 158, 175, 175, 186, 186, 196, 200, 203, 206, 227, 228, 228, 229, 248, 249, 272, 272, 273, 274, 292, 294, 297, 297, 318, 320, 378, 378, 447, 448, 563, 566, 566, 568, 571, 574, 576, 577, 595, 603]}, "(0, 0, ζ)": {"ζ = 0": [0, 0, 0, 27, 27, 28, 32, 49, 49, 54, 54, 62, 120, 120, 122, 122, 133, 137, 177, 178, 179, 179, 183, 183, 186, 186, 190, 190, 199, 201, 230, 230, 232, 232, 248, 256, 258, 258, 262, 262, 285, 285, 288, 288, 363, 363, 382, 383, 449, 449, 560, 560, 561, 561, 566, 566, 566, 566, 567, 567], "ζ = 1/4*": [11, 11, 18, 26, 26, 28, 35, 50, 50, 53, 53, 57, 120, 120, 122, 122, 134, 137, 177, 178, 180, 180, 182, 182, 187, 187, 189, 189, 199, 201, 230, 230, 232, 232, 249, 255, 259, 259, 262, 262, 286, 286, 288, 288, 363, 363, 382, 383, 449, 449, 560, 560, 561, 561, 566, 566, 566, 566, 567, 567], "ζ = 1/2": [20, 20, 20, 20, 26, 26, 45, 45, 51, 51, 51, 51, 121, 121, 121, 121, 135, 135, 177, 177, 181, 181, 181, 181, 188, 188, 188, 188, 200, 200, 231, 231, 231, 231, 252, 252, 260, 260, 260, 260, 287, 287, 287, 287, 363, 363, 383, 383, 449, 449, 561, 561, 561, 561, 566, 566, 566, 566, 567, 567]}}, "density_of_states": {"bin_width_cm-1": 40, "percent_of_modes": [7, 9, 6, 12, 13, 10, 10, 8, 2, 3, 0, 3, 0, 0, 16, 0]}, "mean_frequency_cm-1": 256, "mean_frequency_by_element_cm-1": {"Ag": 41, "Sc": 211, "P": 410, "S": 248}, "debye_temperature_of_the_mean_frequency_K": 491, "widest_gap_cm-1": 111, "branch_groups": [{"branches": 30, "range_cm-1": [0, 206], "kinetic_energy_percent": {"S": 60, "Ag": 20, "Sc": 11}}, {"branches": 4, "range_cm-1": [224, 237], "kinetic_energy_percent": {"S": 70, "P": 19, "Sc": 10}}, {"branches": 12, "range_cm-1": [248, 363], "kinetic_energy_percent": {"S": 73, "Sc": 19}}, {"branches": 2, "range_cm-1": [377, 383], "kinetic_energy_percent": {"S": 81, "P": 17}}, {"branches": 2, "range_cm-1": [446, 449], "kinetic_energy_percent": {"S": 74, "P": 25}}, {"branches": 10, "range_cm-1": [560, 603], "kinetic_energy_percent": {"P": 65, "S": 34}}], "zero_point_energy_meV_per_atom": 47.6, "vibrational_free_energy_meV_per_atom": {"50 K": 47, "100 K": 43, "200 K": 27, "298 K": 2, "600 K": -116, "1000 K": -329}, "vibrational_entropy_J_per_K_mol_atoms": {"50 K": 4.2, "100 K": 10.2, "200 K": 20.7, "298 K": 28.7, "600 K": 44.7, "1000 K": 57.1}, "isochoric_heat_capacity_J_per_K_mol_atoms": {"50 K": 5.8, "100 K": 11.9, "200 K": 18.5, "298 K": 21.3, "600 K": 23.9, "1000 K": 24.5}, "isochoric_specific_heat_at_298_K_J_per_g_K": 0.523, "mean_on_site_force_constant_N_per_m": {"Ag": 16, "Sc": 142, "P": 376, "S": 153}, "rms_displacement_along_one_axis_at_298_K_Å": {"Ag": 0.244, "Sc": 0.107, "P": 0.099, "S": 0.117}, "rms_displacement_along_one_axis_at_0_K_Å": {"Ag": 0.067, "Sc": 0.049, "P": 0.047, "S": 0.055}, "rms_displacement_by_axis_at_298_K_Å": {"Ag": {"c": 0.317, "perpendicular to c": 0.198}, "Sc": {"c": 0.126, "perpendicular to c": 0.097}, "P": {"c": 0.109, "perpendicular to c": 0.094}, "S": {"c": 0.128, "perpendicular to c": 0.111}}}, "structure": {"cell": {"a": 6.163, "c": 12.914}, "sites": [["Ag", "2c", "1/3", "2/3", 0.25], ["Sc", "2a", 0, 0, 0.25], ["P", "4f", "1/3", "2/3", 0.6644], ["S", "12i", 0.0303, 0.3383, 0.6209]], "relaxed_in": "r²SCAN+rVV10", "starting_structure": "a measured one from the Crystallography Open Database"}, "ground_state": {"method": "r²SCAN+rVV10", "program": "dft", "energy_above_hull_meV_per_atom": 0, "magnetic_order": "none"}, "notes_on_the_results": {"notes": ["The zone's boundary is listed only where a wave doubles the cell. The softest mode there has 40% of its kinetic energy on S, 37% on Ag and 13% on P, and moves the atoms mostly perpendicular to c. Ag moves furthest.", "The displacements are rough, since they rest on long waves that slide layers, chains or molecules past one another."]}, "run_times": {"this_property": ["r²SCAN+rVV10 single point, 50 runs: from 7 s (20 atoms, 96 k-points) to 84 s (40 atoms, 48 k-points) on 16 vCPUs, summing to 34 min.", "r²SCAN DFPT permittivity and Born charges with their ground state (20 atoms, 48 k-points, further k-points of its own for the field's response): 28 s on 16 vCPUs (AMD EPYC).", "phonopy, phonon spectrum and thermal properties from given force constants (20 atoms): 5 s on 4 vCPUs (AMD EPYC).", "phonopy, phonon density of states from given force constants (20 atoms): 2 s on 4 vCPUs (AMD EPYC).", "phonopy, phonon dispersion from given force constants (20 atoms): 2 s on 4 vCPUs (AMD EPYC).", "Together these used 9.2 vCPU-hours."]}}